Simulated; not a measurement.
{"formula": "SrAlSbO5", "space_group": "C2/c", "property": "elastic stiffness", "method": {"name": "r²SCAN, from the stresses under strains of about 1% with the atoms relaxed, at 0 K", "program": "dft", "known_error": "In our tests of r²SCAN on semiconductors and insulators without moments, the bulk modulus was typically 6% from the measured one (167 crystals), and the shear modulus 4%, mostly too high (57)."}, "notes": ["The constants are the independent ones, in Voigt's notation, with x along a and y in the plane of a and b.", "The first three moduli are a polycrystal's, as Hill's means of Reuss's and Voigt's bounds, and they give the sound speeds and the Debye temperature. The hydrostatic bulk modulus is a single crystal's, in the limit of zero pressure. The minimum conductivity is Cahill's estimate of what vibrations alone would carry in the same solid fully disordered, at high temperature, and isn't the crystal's.", "An elastically stable crystal can still have unstable vibrations.", "The values leave out spin–orbit coupling.", "The remaining notes are on the crystal's structure and ground state.", "The gap in r²SCAN is typically 20 to 30% too narrow, by our tests."], "caution": "Some of these results are doubtful; see the notes after them.", "values": {"bulk_modulus_GPa": 127, "shear_modulus_GPa": 37.7, "young_modulus_GPa": 103, "poisson_ratio": 0.36, "elastically_stable": true, "elastic_constants_GPa": {"C11": 194, "C12": 72.6, "C13": 75.3, "C22": 299, "C23": 90.4, "C33": 234, "C44": 16.4, "C55": 95.7, "C66": 58.8, "C15": 62.9, "C25": 10.5, "C35": -14.7, "C46": 28.7}, "density_g_per_cm3": 5.02, "hydrostatic_bulk_modulus_GPa": 120, "bulk_modulus_bounds_GPa": [120, 134], "shear_modulus_bounds_GPa": [8.7, 66.8], "universal_anisotropy_index": 34, "bulk_over_shear_modulus": 3.36, "young_moduli_along_x_y_z_GPa": [118, 252, 173], "linear_compressibilities_along_x_y_z_per_TPa": [4.75, 1.73, 1.88], "longitudinal_sound_speed_km_per_s": 5.94, "transverse_sound_speed_km_per_s": 2.74, "mean_sound_speed_km_per_s": 3.09, "debye_temperature_K": 390, "minimum_lattice_thermal_conductivity_W_per_m_K": 1.1}, "structure": {"cell": {"a": 6.85, "b": 9.165, "c": 7.327, "beta": 114.54}, "sites": [["Sr", "4e", 0, 0.3355, 0.25], ["Al", "4e", 0, 0.689, 0.25], ["Sb", "4a", 0, 0, 0], ["O", "4e", 0, 0.0714, 0.25], ["O", "8f", 0.0965, 0.2003, 0.6068], ["O", "8f", 0.1968, 0.4342, 0.9094]], "relaxed_in": "r²SCAN", "starting_structure": "a calculated one from the Alexandria database"}, "ground_state": {"method": "r²SCAN", "program": "dft", "energy_above_hull_meV_per_atom": 1, "magnetic_order": "none"}, "notes_on_the_results": {"notes": ["The crystal is so anisotropic that its polycrystal's shear modulus, and what follows from that, is only a rough guide. The stiffness against a strain in the proportions ε₄ = 1, ε₆ = −0.5 is so near zero that a small error could make the crystal unstable."]}, "run_times": {"this_property": ["r²SCAN relaxation in a fixed cell for the elastic constants, 9 runs (16 atoms, 100 k-points): from 8 s to 34 s (both of those: 5 steps) on 16 vCPUs, summing to 2.5 min."]}}